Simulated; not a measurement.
{"material": "Hf0.75Zr0.25O2 with Mg on 6.25% of the cation sites and compensating vacancies on 3.12% of the O sites, stress-free", "series": ["Fluorite oxides with 2 Mg on cation sites and 2 anion vacancies, in a cell of 32 formula units, stress-free: the host changes", "Hf0.75Zr0.25O2 with 2 X on cation sites and 2 anion vacancies, in a cell of 32 formula units, stress-free: the element X changes", "Hf0.75Zr0.25O2 with n Mg on cation sites and n anion vacancies, in a cell of 32 formula units, stress-free: the number n changes"], "method": "Plane-wave PAW DFT in our DFT code, with static nuclei, in a neutral periodic cell of 32 formula units, Hf23Zr7Mg2O62. Structures were searched with the learned potential PET-MAD, which also proposed the steps, and relaxed on r²SCAN+rVV10's forces at the k-point (¼, ¼, ¼). Values in r²SCAN, PBEsol and LDA are each relaxed again in that functional, on its own lattice, and HSE06's are single points on the r²SCAN+rVV10 structures. Energies, gaps and charges are taken on four k-points that include Γ, after a search for lower electronic states, which also tries spin in the main method, and in the others if the gap is narrow. A gap is between the last filled and the first empty level there, a defect's included. The smooth cutoff is centred at 570 eV, or 510 eV in HSE06. The cell's edges are free and its angles held, but for the monoclinic phase's own. The polar phase's long axis is a, its polar and spacer layers alternate along b, and its polar axis is c. Space groups are those of the pure oxides. Each phase was tested for a plateau by relaxing its atoms further, towards 0.001 eV/Å, and then its cell if they moved, and any fall of over 0.5 meV per formula unit was kept. The cations are in one fixed quasi-random arrangement. Coordinations are Hoppe's effective ones, with their weighted bond lengths. PET-MAD tried each compensating vacancy or guest anion on each site in turn, separately in each stress-free phase. With several such vacancies that reaches only a few of their arrangements, so a phase's lowest one may lie several to tens of meV per formula unit under the one that is given. The search for the tetragonal phase leans against forms in which Hf and Zr lose their eighth bond, and of two searches for a sevenfold phase, one that keeps it whole is preferred to one that half collapses. Two cells' levels are lined up by the mean electrostatic potential at their O atoms. There is no vibrational, surface or interface energy.", "known_errors": ["The checks against measurements give mean differences, for r²SCAN+rVV10 unless another method is named. Our marks were set beforehand. A value's is in brackets, and changes between compositions or stresses have to be within 50% of their size, with 80% going the right way.", "The polar phase's lattice constants, against measured ones of HfO2 with Ce, Y or Zr and of ZrO2: 0.6% off on 16 values (mark 1%). This met our marks.", "The HSE06 gap, against a film of Hf0.5Zr0.5O2: 6% too high on 1 value (mark 10%). This met our marks.", "The tetragonal phase's energy over the monoclinic's at 0 K, against the heats of that change in hot HfO2 and ZrO2: 28% too high on 2 values (mark 30%); the change is 98% off. This missed our marks.", "Whether the dopants with which one lab found a high remanent polarisation (Y, La, Sr, Ba, Nd, Sm and Er) favour polar over monoclinic HfO2, at 6.25%, more than those with a low one (Al, Ga, In, Mg, Co and Ni): 42 of 42 pairs go the right way. This met our marks. The order within either group wasn't tested.", "Which way HfO2's phases move with more Y, Sr, Ba, Mg or Ce, against experiment: 5 of 6 go the right way. This met our marks. The wrong one is Mg's.", "Other dopants weren't checked, nor the effects of vacancies or strain.", "VASP's r²SCAN+rVV10 differs by 6% on 23 energies (of 36 meV per formula unit on average).", "In undoped crystals, on 33 energies (of 47 meV per formula unit on average), the differences from the RPA are 6% for r²SCAN+rVV10, 33% for r²SCAN, 13% for PBEsol, 35% for LDA and 50% for HSE06.", "A doped cell's stress-free phases are searched twice, the second time harder. So a lower form may remain.", "Another quasi-random arrangement of the dopants changed 84 energies between phases by 24% on average, and 28 meV per formula unit at most."], "doubts": ["Some of these results are doubtful; see the notes after them."], "energy_over_the_polar_phase_meV_per_formula_unit": {"monoclinic (P2₁/c)": {"r²SCAN+rVV10": -44.8, "r²SCAN": -60.4, "PBEsol": -58.7, "LDA": -48.1, "HSE06": -69.1, "methods_agree_on_the_sign": "yes"}, "antipolar orthorhombic (Pbca)": {"r²SCAN+rVV10": -17.3, "r²SCAN": -13.7, "PBEsol": -13.8, "LDA": -17.1, "HSE06": -8.9, "methods_agree_on_the_sign": "yes"}, "tetragonal (P4₂/nmc)": {"r²SCAN+rVV10": 6.2, "r²SCAN": 8.5, "PBEsol": 4.1, "LDA": -4.5, "HSE06": 7.1, "methods_agree_on_the_sign": "no"}, "non-polar orthorhombic (Pbcn)": {"r²SCAN+rVV10": 100.0, "r²SCAN": 60.1, "PBEsol": 94.8, "HSE06": 41.5, "methods_agree_on_the_sign": "yes among these, but there is no value in LDA"}}, "lowest_of_these": {"r²SCAN+rVV10": "monoclinic", "r²SCAN": "monoclinic", "PBEsol": "monoclinic", "LDA": "monoclinic", "HSE06": "monoclinic"}, "r²SCAN+rVV10_over_the_polar_phase_in_two_other_quasi_random_arrangements_searched_once_meV_per_formula_unit": [{"monoclinic": -40.4, "antipolar": -17.4, "tetragonal": 6.5, "Pbcn": 81.2}, {"monoclinic": -38.3, "antipolar": -6.0, "tetragonal": 3.8, "Pbcn": 96.6}], "changes": {"from": "Hf0.75Zr0.25O2, stress-free", "the monoclinic (P2₁/c) phase's energy over the polar phase's, in meV per formula unit": {"r²SCAN+rVV10": -3.3, "r²SCAN": -1.7, "PBEsol": -0.1, "LDA": -1.3, "HSE06": -1.6, "methods_agree_on_the_sign": "too close to tell"}, "the antipolar orthorhombic (Pbca) phase's energy over the polar phase's, in meV per formula unit": {"r²SCAN+rVV10": 1.0, "r²SCAN": 0.8, "PBEsol": 1.6, "LDA": 0.2, "HSE06": 3.1, "methods_agree_on_the_sign": "too close to tell"}, "the tetragonal (P4₂/nmc) phase's energy over the polar phase's, in meV per formula unit": {"r²SCAN+rVV10": -61.3, "r²SCAN": -60.9, "PBEsol": -58.7, "LDA": -58.2, "HSE06": -58.5, "methods_agree_on_the_sign": "yes"}, "the non-polar orthorhombic (Pbcn) phase's energy over the polar phase's, in meV per formula unit": {"r²SCAN+rVV10": 22.7, "r²SCAN": 26.5, "PBEsol": 20.6, "HSE06": 34.1, "methods_agree_on_the_sign": "yes among these, but there is no value in LDA"}, "the polar phase's gap, in eV": {"r²SCAN+rVV10": -0.49, "r²SCAN": -0.43, "PBEsol": -0.38, "LDA": -0.41, "HSE06": -0.5, "methods_agree_on_the_sign": "yes"}, "the polar phase's last filled and first empty levels, in eV": {"HSE06": [0.06, -0.45]}}, "phases": {"polar orthorhombic (Pca2₁)": {"search": "PET-MAD relaxed 171 starts, of which 171 kept this phase, and r²SCAN+rVV10 refined 18.", "r²SCAN+rVV10": {"a_b_c_A": [5.212, 5.033, 5.068], "volume_per_cation_site_A3": 33.23, "by_element": {"Mg": {"coordination": 5.2, "bond_A": 2.078, "bader_charge_e": 1.77}, "Hf": {"coordination": 6.7, "bond_A": 2.129, "bader_charge_e": 2.73}, "Zr": {"coordination": 6.4, "bond_A": 2.127, "bader_charge_e": 2.68}, "O": {"coordination": 3.4, "bond_A": 2.125, "bader_charge_e": -1.37}}, "mean_anion_shifts_from_fluorite_A": {"tetragonal_along_a": 0.315, "polar_along_c": 0.248, "antipolar_along_c": 0.255}, "rms_shift_from_the_pure_phase_A": 0.14}, "r²SCAN": {"a_b_c_A": [5.228, 5.044, 5.082]}, "PBEsol": {"a_b_c_A": [5.209, 5.03, 5.064]}, "LDA": {"a_b_c_A": [5.161, 4.991, 5.022]}, "gap_eV": {"r²SCAN+rVV10": 4.19, "r²SCAN": 4.24, "PBEsol": 3.74, "LDA": 3.73, "HSE06": 5.32}, "lowest_sites_found": [{"what": "anion vacancy", "bonded_sites": ["Hf", "Mg", "Zr"], "nearest_dopant_A": 2.2, "nearest_vacancy_A": 3.0}, {"what": "anion vacancy", "bonded_sites": ["Hf", "Mg", "Zr"], "nearest_dopant_A": 2.0, "nearest_vacancy_A": 3.0}]}, "monoclinic (P2₁/c)": {"search": "PET-MAD relaxed 171 starts, of which 171 kept this phase, and r²SCAN+rVV10 refined 15.", "r²SCAN+rVV10": {"a_b_c_A": [5.283, 5.114, 5.152], "angles_deg": [90.0, 90.0, 99.3], "volume_per_cation_site_A3": 34.35, "by_element": {"Mg": {"coordination": 5.7, "bond_A": 2.105, "bader_charge_e": 1.77}, "Hf": {"coordination": 6.6, "bond_A": 2.12, "bader_charge_e": 2.72}, "Zr": {"coordination": 6.5, "bond_A": 2.131, "bader_charge_e": 2.68}, "O": {"coordination": 3.4, "bond_A": 2.123, "bader_charge_e": -1.37}}}, "r²SCAN": {"a_b_c_A": [5.3, 5.13, 5.161], "angles_deg": [90.0, 90.0, 99.4]}, "PBEsol": {"a_b_c_A": [5.279, 5.113, 5.154], "angles_deg": [90.0, 90.0, 99.5]}, "LDA": {"a_b_c_A": [5.23, 5.069, 5.115], "angles_deg": [90.0, 90.0, 99.5]}, "gap_eV": {"r²SCAN+rVV10": 4.11, "r²SCAN": 4.16, "PBEsol": 3.65, "LDA": 3.61, "HSE06": 5.25}, "last_filled_and_first_empty_levels'_shifts_from_the_polar_phase_eV": {"HSE06": [-0.02, -0.09]}, "lowest_sites_found": [{"what": "anion vacancy", "bonded_sites": ["Hf", "Mg", "Zr"], "nearest_dopant_A": 2.0, "nearest_vacancy_A": 6.2}, {"what": "anion vacancy", "bonded_sites": ["Hf", "Hf", "Mg"], "nearest_dopant_A": 2.0, "nearest_vacancy_A": 6.2}]}, "antipolar orthorhombic (Pbca)": {"search": "PET-MAD relaxed 171 starts, of which 171 kept this phase, and r²SCAN+rVV10 refined 18.", "r²SCAN+rVV10": {"a_b_c_A": [5.19, 5.004, 5.08], "volume_per_cation_site_A3": 32.99, "by_element": {"Mg": {"coordination": 5.6, "bond_A": 2.114, "bader_charge_e": 1.77}, "Hf": {"coordination": 6.7, "bond_A": 2.126, "bader_charge_e": 2.73}, "Zr": {"coordination": 6.5, "bond_A": 2.143, "bader_charge_e": 2.68}, "O": {"coordination": 3.4, "bond_A": 2.129, "bader_charge_e": -1.37}}}, "r²SCAN": {"a_b_c_A": [5.203, 5.018, 5.094]}, "PBEsol": {"a_b_c_A": [5.187, 5.002, 5.077]}, "LDA": {"a_b_c_A": [5.143, 4.962, 5.033]}, "gap_eV": {"r²SCAN+rVV10": 4.3, "r²SCAN": 4.33, "PBEsol": 3.83, "LDA": 3.83, "HSE06": 5.43}, "last_filled_and_first_empty_levels'_shifts_from_the_polar_phase_eV": {"HSE06": [-0.06, 0.05]}, "lowest_sites_found": [{"what": "anion vacancy", "bonded_sites": ["Mg", "Zr", "Zr"], "nearest_dopant_A": 2.1, "nearest_vacancy_A": 4.7}, {"what": "anion vacancy", "bonded_sites": ["Hf", "Hf", "Mg"], "nearest_dopant_A": 2.0, "nearest_vacancy_A": 4.7}]}, "tetragonal (P4₂/nmc)": {"search": "PET-MAD relaxed 195 starts, of which 193 kept this phase, and r²SCAN+rVV10 refined 18.", "r²SCAN+rVV10": {"a_b_c_A": [5.141, 5.068, 5.067], "volume_per_cation_site_A3": 33.0, "by_element": {"Mg": {"coordination": 5.0, "bond_A": 2.052, "bader_charge_e": 1.77}, "Hf": {"coordination": 6.6, "bond_A": 2.127, "bader_charge_e": 2.73}, "Zr": {"coordination": 7.0, "bond_A": 2.166, "bader_charge_e": 2.7}, "O": {"coordination": 3.4, "bond_A": 2.132, "bader_charge_e": -1.37}}, "rms_shift_from_the_pure_phase_A": 0.3, "share_of_Hf_and_Zr_with_eight_bonds_of_those_that_vacancies_allow": 0.53}, "r²SCAN": {"a_b_c_A": [5.161, 5.08, 5.081]}, "PBEsol": {"a_b_c_A": [5.135, 5.066, 5.066]}, "LDA": {"a_b_c_A": [5.081, 5.023, 5.02]}, "gap_eV": {"r²SCAN+rVV10": 4.7, "r²SCAN": 4.7, "PBEsol": 4.16, "LDA": 4.17, "HSE06": 5.86}, "last_filled_and_first_empty_levels'_shifts_from_the_polar_phase_eV": {"HSE06": [-0.11, 0.43]}, "lowest_sites_found": [{"what": "anion vacancy", "bonded_sites": ["Hf", "Hf", "Hf", "Mg"], "nearest_dopant_A": 2.1, "nearest_vacancy_A": 5.7}, {"what": "anion vacancy", "bonded_sites": ["Hf", "Hf", "Mg", "Zr"], "nearest_dopant_A": 2.1, "nearest_vacancy_A": 5.7}]}, "non-polar orthorhombic (Pbcn)": {"search": "PET-MAD relaxed 203 starts, of which 191 kept this phase, and r²SCAN+rVV10 refined 17.", "r²SCAN+rVV10": {"a_b_c_A": [5.645, 4.941, 5.198], "volume_per_cation_site_A3": 36.24, "by_element": {"Mg": {"coordination": 4.9, "bond_A": 2.03, "bader_charge_e": 1.76}, "Hf": {"coordination": 5.7, "bond_A": 2.074, "bader_charge_e": 2.73}, "Zr": {"coordination": 5.5, "bond_A": 2.084, "bader_charge_e": 2.69}, "O": {"coordination": 2.9, "bond_A": 2.076, "bader_charge_e": -1.37}}}, "r²SCAN": {"a_b_c_A": [5.711, 4.925, 5.228]}, "PBEsol": {"a_b_c_A": [5.663, 4.933, 5.2]}, "gap_eV": {"r²SCAN+rVV10": 4.29, "r²SCAN": 4.35, "PBEsol": 3.97, "HSE06": 5.46}, "last_filled_and_first_empty_levels'_shifts_from_the_polar_phase_eV": {"HSE06": [-0.29, -0.15]}, "lowest_sites_found": [{"what": "anion vacancy", "bonded_sites": ["Hf", "Hf", "Mg"], "nearest_dopant_A": 2.0, "nearest_vacancy_A": 6.7}, {"what": "anion vacancy", "bonded_sites": ["Hf", "Mg", "Zr"], "nearest_dopant_A": 2.0, "nearest_vacancy_A": 6.7}]}}, "r²SCAN+rVV10_structure_of_the_polar_phase": {"cell_A": [[10.423, 0.0, 0.0], [0.0, 10.066, 0.0], [0.0, 0.0, 10.135]], "fractional_positions": {"Mg": "0.0211 0.0423 0.9892; 0.2390 0.4922 0.2667", "Hf": "0.0164 0.0092 0.4942; 0.9846 0.2418 0.7483; 0.0193 0.5015 0.4993; 0.9750 0.7215 0.2598; 0.2297 0.0097 0.7543; 0.2675 0.2438 0.0044; 0.2680 0.2432 0.5046; 0.2342 0.5066 0.7494; 0.2641 0.7369 0.4901; 0.5201 0.0084 0.9970; 0.4843 0.2453 0.2509; 0.4841 0.2407 0.7507; 0.5067 0.5102 0.9992; 0.5145 0.5106 0.5007; 0.4758 0.7363 0.2471; 0.4792 0.7431 0.7475; 0.7407 0.0108 0.2428; 0.7377 0.0118 0.7463; 0.7693 0.2409 0.9981; 0.7674 0.2403 0.4975; 0.7329 0.5089 0.7558; 0.7481 0.7396 0.0140; 0.7626 0.7424 0.5034", "Zr": "0.9899 0.2425 0.2452; 0.0192 0.5118 0.0050; 0.9926 0.7372 0.7357; 0.2510 0.0172 0.2552; 0.2572 0.7450 0.9962; 0.5190 0.0080 0.4996; 0.7289 0.5004 0.2517", "O": "0.1380 0.1229 0.1267; 0.1216 0.1448 0.3758; 0.1328 0.1409 0.6235; 0.1245 0.1615 0.8710; 0.0687 0.4139 0.1768; 0.1832 0.4063 0.4441; 0.0661 0.4113 0.6828; 0.1877 0.4155 0.9347; 0.1039 0.6851 0.1135; 0.1161 0.6365 0.3730; 0.1345 0.6432 0.6200; 0.1149 0.6396 0.8675; 0.1696 0.8989 0.4036; 0.0685 0.9078 0.6663; 0.1501 0.9029 0.9186; 0.3959 0.1025 0.1264; 0.3720 0.1093 0.3794; 0.3849 0.1047 0.6283; 0.3671 0.1032 0.8787; 0.3157 0.3284 0.1849; 0.4365 0.3393 0.4345; 0.3175 0.3380 0.6842; 0.4341 0.3381 0.9304; 0.3766 0.6111 0.1190; 0.3693 0.6051 0.3741; 0.3811 0.6066 0.6228; 0.3641 0.6077 0.8709; 0.3121 0.8471 0.1707; 0.4247 0.8478 0.4180; 0.3151 0.8433 0.6715; 0.4269 0.8471 0.9217; 0.6380 0.1426 0.1230; 0.6221 0.1425 0.3720; 0.6340 0.1468 0.6241; 0.6189 0.1441 0.8739; 0.5623 0.4106 0.1784; 0.6811 0.4088 0.4327; 0.5667 0.4135 0.6860; 0.6848 0.4158 0.9344; 0.6247 0.6403 0.1292; 0.6147 0.6473 0.3771; 0.6334 0.6448 0.6291; 0.6095 0.6468 0.8789; 0.5814 0.8963 0.1667; 0.6841 0.9071 0.4226; 0.5714 0.9076 0.6762; 0.6957 0.9095 0.9251; 0.8886 0.1101 0.1200; 0.8706 0.1021 0.3710; 0.8838 0.1067 0.6200; 0.8691 0.1082 0.8692; 0.8149 0.3360 0.1807; 0.9325 0.3375 0.4273; 0.8149 0.3423 0.6781; 0.9293 0.3511 0.9234; 0.8687 0.5983 0.1306; 0.8640 0.6016 0.3799; 0.8839 0.6028 0.6276; 0.8667 0.6461 0.8823; 0.8475 0.8517 0.1603; 0.9284 0.8390 0.4256; 0.8228 0.8436 0.6793"}}, "notes_on_the_results": {"doubts": ["The cell that is listed as tetragonal is so only on average. It has distorted with the cell's own period, and only 53% of the Hf and Zr that could have eight bonds keep them. An undistorted tetragonal phase would lie higher.", "In LDA, the Pbcn phase relaxed to a structure nearer to the tetragonal phase. It ended 0.28 Å rms from the pure tetragonal phase, with 0 atoms over 0.7 Å from its sites, and 21% of the way to the antipolar phase."]}, "run_times": ["one phase's search with PET-MAD, and its r²SCAN+rVV10 relaxations in our DFT code, 20 runs (94 atoms): 790 to 4,877 s each on 8 vCPUs (AMD EPYC, AMD EPYC 9755, Intel Xeon).", "tighter r²SCAN+rVV10 relaxations of the phases in our DFT code, 15 runs (94 atoms): 67 to 103 s each on 8 vCPUs (AMD EPYC 9755, Intel Xeon 6975P-C).", "r²SCAN+rVV10 single points in our DFT code, with a search for lower electronic states and Bader charges (94 atoms): 1,656 s on 8 vCPUs (AMD EPYC 9755).", "the phases, bands and saddle relaxed again in r²SCAN, in our DFT code, with steps from PET-MAD (94 atoms): 1,994 s on 8 vCPUs (AMD EPYC 9755).", "tighter r²SCAN relaxations of the phases in our DFT code (94 atoms): 413 s on 8 vCPUs (AMD EPYC 9755).", "r²SCAN single points in our DFT code, with a search for lower electronic states (94 atoms): 944 s on 8 vCPUs (AMD EPYC 9755).", "the phases, bands and saddle relaxed again in PBEsol, in our DFT code, with steps from PET-MAD (94 atoms): 1,742 s on 8 vCPUs (AMD EPYC 9755).", "tighter PBEsol relaxations of the phases in our DFT code (94 atoms): 343 s on 8 vCPUs (AMD EPYC 9755).", "PBEsol single points in our DFT code, with a search for lower electronic states (94 atoms): 197 s on 8 vCPUs (AMD EPYC 9755).", "the phases, bands and saddle relaxed again in LDA, in our DFT code, with steps from PET-MAD (94 atoms): 2,422 s on 8 vCPUs (AMD EPYC 9755).", "tighter LDA relaxations of the phases in our DFT code (94 atoms): 203 s on 8 vCPUs (AMD EPYC 9755).", "LDA single points in our DFT code, with a search for lower electronic states (94 atoms): 185 s on 8 vCPUs (AMD EPYC 9755).", "HSE06 single points in our DFT code, with a search for lower electronic states (94 atoms): 77 s on one H100.", "r²SCAN+rVV10 single points in our DFT code, with a search for lower electronic states, 2 runs (94 atoms): 345 to 373 s each on 8 vCPUs (AMD EPYC 9755, Intel Xeon 6975P-C)."]}